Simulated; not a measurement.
{"formula": "Ba8P5Se", "space_group": "I-4", "property": "magnetic moments under pressure", "method": {"name": "r²SCAN+rVV10, from cells of slightly less and more volume with the shape and atoms relaxed, at 0 K", "program": "dft", "known_error": "In our tests of r²SCAN on three strongly magnetic metals, the net moment's fall with pressure was within 12% of the measured one in two of them, but three times too small in YFe₂, and in 29 crystals whose d ln m/d ln V was 1 or more, another meta-GGA found no magnetic order in half, and typically differed by a factor of two in the rest."}, "caution": "The crystal's structure or ground state is in some doubt; see the notes after the results.", "values": {"log_moment_slope_with_log_volume": -1.0, "hydrostatic_bulk_modulus_GPa": 36.7}, "structure": {"cell": {"a": 9.759, "c": 9.722}, "sites": [["Ba", "8g", 0.0682, 0.3169, 0.941], ["Ba", "8g", 0.0719, 0.1765, 0.3069], ["P", "2a", 0, 0, 0], ["P", "8g", 0.1269, 0.2479, 0.6241], ["Se", "2c", 0, 0.5, 0.25]], "relaxed_in": "r²SCAN+rVV10", "starting_structure": "a guess, made by putting other elements into another crystal's structure, and relaxing or resizing it with learned potentials"}, "ground_state": {"method": "r²SCAN+rVV10", "program": "dft", "energy_above_hull_meV_per_atom": 11, "magnetic_order": "ferromagnetic", "kind_of_order_is_decided_in_this_method": false}, "notes_on_the_results": {"notes": ["With 2% less and more volume (steps of 0.02 in ln V), and the shape and atoms relaxed, in the same magnetic order, the pressure changes by +0.77 and −0.70 GPa, which is a bulk modulus of 36.7 GPa. Each 1% of volume changes a by 0.34% and c by 0.32%.", "The integral of the spin density's size, which is 0.05 μB per atom, changes by +1.99% when squeezed and by −2.03% when stretched, so d ln m/d ln V is −1.00. The net moment changes by +0.015 and −0.015 μB per formula unit.", "The remaining notes are on the crystal's structure and ground state.", "The magnetic order is undecided, since no order with opposed spins was tried. DFT often gives a metal weak moments that the real one lacks, so this one's may not be real.", "The ground state's Fermi level lies about 0.3 eV below a gap of about 1.4 eV, with 1 hole between them for every 14 atoms."]}, "run_times": {"this_property": ["r²SCAN+rVV10 relaxation in a fixed cell, 5 runs (14 atoms, 192 k-points, spin-polarised): from 32 s (1 step) to 72 s (4 steps) on 16 vCPUs (AMD EPYC), summing to 4.3 min."]}}